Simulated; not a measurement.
{"formula": "SrMg3Pd2", "space_group": "P6/mmm", "property": "optical response and colour of a metal", "method": {"name": "r²SCAN", "program": "dft", "known_error": "In our tests on 21 metals, its reflectance near 633 nm missed the measured one by 4 percentage points in the median, but by 19 to 28 in copper, TiN and AuAl₂, and in an earlier test by 38 in VN."}, "notes": ["The spectrum is that of independent particles, without local fields or spin–orbit coupling. The free electrons' damping isn't calculated, but taken as 0.1 eV. The transitions between bands are smeared by 0.1 eV, and their lifetimes, which would smooth peaks and dips, are left out.", "A reflectance is a flat surface's at normal incidence, and the colour is that of its mirror reflection in daylight. They and ε are means over polarisations. The film is free-standing and has that mean ε, and the sunlight is AM1.5G. The sphere is far smaller than the wavelength, and a value for a range is a mean over photon energy.", "These are the figures of the magnetic order that is given, and can change much with that order. The plasma energy and colour can be far off if the moments are false.", "The lowest plasmon is taken as the first energy at which ε₁ rises through zero with an ε₂ under 2, or under 5 if that zero is sharp. The strongest peak of energy loss can lie far higher."], "caution": "The crystal's structure or ground state is in some doubt; see the notes after the results.", "structure": {"cell": {"a": 6.007, "c": 4.222}, "sites": [["Sr", "1a", 0, 0, 0], ["Mg", "3g", 0.5, 0, 0.5], ["Pd", "2c", "1/3", "2/3", 0]], "relaxed_in": "r²SCAN", "starting_structure": "a calculated one from the Alexandria database"}, "values": {"unscreened_plasma_energy_of_free_electrons_eV": 5.54, "least_unscreened_plasma_energy_over_polarisations_eV": 4.65, "polarisation_of_plasmon_and_onset": "along c", "lowest_plasmon_eV": 7.73, "interband_onset_eV": null, "reflectance_percent": {"450 nm": 46, "550 nm": 74, "633 nm": 78, "650 nm": 79}, "permittivity_at_633_nm": {"ε1": -12, "ε2": 6.7}, "interband_ε2": {"0.5 eV": 46, "0.75 eV": 51, "1 eV": 31, "1.25 eV": 20, "1.5 eV": 12, "2 eV": 5.9, "3 eV": 5.1, "5 eV": 3.1}, "plasmonic_quality_−ε1/ε2_at_633_nm": 1.9, "colour_CIELAB": {"L*": 88, "a*": -4, "b*": 22, "C*": 22}, "sunlight_absorbed_by_an_opaque_piece_percent": 27, "daylight_through_a_10_nm_film_percent": 53, "width_of_hyperbolic_range_eV": 0.0, "absorption_of_a_small_sphere_in_water_um2_per_um3": {"400 to 700 nm": 40, "700 to 1350 nm": 3.5}, "mean_interband_ε2_from_800_to_2500_nm": 32}, "ground_state": {"method": "r²SCAN", "program": "dft", "energy_above_hull_meV_per_atom": 40, "magnetic_order": "ferromagnetic", "kind_of_order_is_decided_in_this_method": false}, "notes_on_the_results": {"notes": ["The free electrons' plasma energy is 5.54 eV (4.6 across c and 7.0 along c). The plasmon is given for light polarised along c, where the crystal conducts best. With the transitions between bands, the lowest plasmon lies at 7.73 eV, where that polarisation's ε₁ rises through zero and ε₂, with the free electrons' part, is 1.2. By axis, the lowest plasmons are: 7.37 eV across c and 7.73 eV along c.", "Up to 8 eV, the mean ε₂ of the transitions between bands has a local peak of 5.5 at 3.3 eV. For light polarised along c, the ε₂ of the transitions between bands is already over 1 at 0.3 eV, the lowest energy that is looked at, so no onset is given. A clear window, in which it stays under 1 just above the plasmon, is looked for only where the plasmon lies under 5 eV.", "At 633 nm, by axis, ε is −11 + 7.9i across c and −15 + 4.2i along c. Depending on the polarisation, it reflects 74% across c and 87% along c, a contrast of 14 points by the unrounded values.", "Between 0.5 and 5 eV, a small sphere of it in water absorbs with its most prominent peak at 2.64 eV, where its cross-section for each volume is 67 μm² per μm³ and ε is −4.8 + 3.7i for the polarisation that absorbs most. By 5 eV that cross-section has risen further, to 138. The sphere's plasmon needs ε₁ near −3.5 and a small ε₂.", "From 7.37 eV to 7.73 eV, ε₁ is negative for one polarisation and positive for another. But to count as hyperbolic it has to be larger in size than ε₂ in both, and no such range is 0.05 eV wide. Within that stretch it comes nearest at 7.68 eV, where ε is 0.07 + 1.6i across c and −0.05 + 1.2i along c.", "The remaining notes are on the crystal's structure and ground state.", "Another structure of this formula, one from Alexandria in space group P6/mmm too but with its atoms arranged differently, lies 30 meV per atom below the crystal.", "The magnetic order is undecided, since no order with opposed spins was tried. DFT often gives a metal weak moments that the real one lacks, so this one's may not be real."]}, "run_times": {"this_property": ["r²SCAN single point with independent-particle optics (6 atoms, 768 k-points, 93 bands, k·p interpolation between the k-points, spin-polarised): 2.4 min on 4 vCPUs (Intel Xeon)."]}}